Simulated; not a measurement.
{"material": "amorphous Si₆₃B₂₁Mg₁₆ oxynitride with 22% N", "nominal_atomic_percent": {"B": 8.19, "Mg": 6.24, "N": 13.42, "O": 47.57, "Si": 24.58}, "how_its_cells_were_made": "The learned potential PET-MAD-S 1.6 cooled 6 melts of about 102 atoms (starting temperature 4100 to 4400 K) at 110 to 120 K/ps, with its pressure corrected to DFT's, to 45% of their starting temperature, and then to 300 K in a few ps. VASP, in r²SCAN+rVV10 without spin, then relaxed each glass's atoms and volume at 0 K. Springs kept the hot anions from pairing. So fast a quench leaves more disorder than a real glass has, and the composition may really crystallise or unmix.", "caution": "Some of these results are doubtful; see the notes after them.", "cells": 6, "density": {"method": "The volume that VASP's r²SCAN+rVV10 gave after the learned potential's quench.", "known_error": "It was 4% from the measured density (root mean square) in 45 oxide glasses and dense films.", "g_per_cm3": 2.47}, "thermal_conductivity": {"method": "Calculated by the harmonic theory of Allen and Feldman, in r²SCAN+rVV10 without spin, by our plane-wave PAW DFT code. That relaxed each cell's atoms again at its volume, to 0.003 eV/Å, and found its force constants by perturbation theory, at 500 eV and Γ. They were interpolated to 4×4×4 wavevectors, with the long-ranged forces of the Born charges. A mode's diffusivity sums its couplings to the others by the heat flux, and we gave that sum's delta function a Gaussian's standard deviation of 1.5 to 1.6 meV, which is four spacings of the lower half of the modes. The modes have Bose–Einstein statistics, and the structure is frozen at every temperature. Anharmonicity, the long free paths of sound waves, any electrons' heat and a film's interfaces are left out.", "known_error": "It usually reads low, and it failed its check on films. For about 55 bulk oxide glasses at room temperature, it gave a median 0.8 of the measured value, and 0.65 to 1.1 for eight in ten. About a quarter of those were measured as diffusivities, which we multiplied by our own heat capacities. For 19 oxide and nitride films the median was 0.8 too, but that range was 0.5 to 1.6, and it predicted the changes between one laboratory's films no better than assuming none. In–Zn and In–Ga–Zn oxides read 0.45 to 0.75, and no oxide of Hf or Zr could be checked. Other temperatures are nearly unchecked, and the cold values can be much lower still, as Si₃N₄'s was at 100 K.", "numerical_tests": "In tests on three to fourteen oxide cells each, other k-points, a higher cutoff or HSE06 moved the value at 300 K by under 2%. Twice the atoms moved Al₂O₃'s by 2%, and SiO₂'s by −1 ± 8%. VASP's force constants, with our own sum, agreed within 3% in two cells.", "at_300_k_w_per_m_k": 0.949, "its_standard_error_over_the_cells": 0.02, "by_cell_at_300_k_w_per_m_k": {"1": 0.879, "2": 0.934, "3": 1.02, "4": 0.952, "5": 0.925, "6": 0.985}, "thermal_diffusivity_at_300_k_mm2_per_s": 0.495, "by_temperature_w_per_m_k": {"100 K": 0.441, "150 K": 0.635, "200 K": 0.773, "250 K": 0.874, "300 K": 0.949, "400 K": 1.05, "500 K": 1.12, "600 K": 1.16}}, "minimum_thermal_conductivity": {"method": "Cahill and Pohl's formula, for comparison, with the speeds of sound from Voigt's averages of VASP's r²SCAN+rVV10 elastic constants. For those a learned potential proposed how the ions follow a strain.", "known_error": "For about 75 oxides and nitrides, the value at 300 K was a median 1.0 times the measured one, and 0.7 to 1.6 for eight in ten. Such cells' Young's moduli average about a fifth under the measured ones, so the speeds are probably a tenth low.", "longitudinal_and_transverse_speeds_km_per_s": [6.44, 3.83], "at_300_k_w_per_m_k": 1.2, "at_high_temperature_w_per_m_k": 1.4}, "thermodynamics": {"method": "Our harmonic sums over the same r²SCAN+rVV10 modes of our DFT code, at constant volume.", "known_error": "They weren't checked against measurements. They leave out anharmonicity, expansion, the glass transition and the configurational entropy.", "heat_capacity_j_per_g_k": {"100 K": 0.258, "150 K": 0.419, "200 K": 0.558, "250 K": 0.676, "300 K": 0.775, "400 K": 0.925, "500 K": 1.03, "600 K": 1.1}, "vibrational_entropy_at_300_k_j_per_k_and_mole_of_atoms": 13.2, "zero_point_energy_mev_per_atom": 107.0}, "vibrations": {"method": "Our sums over the same harmonic r²SCAN+rVV10 modes and Allen–Feldman diffusivities of our DFT code, with the cells pooled. A participation ratio is 1 where all atoms share a mode's energy equally.", "known_error": "They weren't checked against measurements. In four cells of various glasses, VASP's wavenumbers agreed within about 5 cm⁻¹ (root mean square). So small a cell describes the lowest band poorly, and overstates a localised mode's participation ratio.", "columns": ["per cent of the modes", "their mean diffusivity in mm²/s", "per cent of the conductivity at 300 K", "their mean participation ratio at Γ", "per cent of the infrared intensity at Γ, by the Born charges of every cell"], "by_wavenumber_per_cm": {"0 to 100": [4.5, 0.969, 14.7, 0.38, 0.2], "100 to 200": [11.3, 0.698, 26.0, 0.42, 0.8], "200 to 300": [12.0, 0.587, 21.7, 0.43, 1.7], "300 to 400": [12.3, 0.473, 16.0, 0.46, 4.3], "400 to 500": [11.5, 0.359, 9.9, 0.44, 7.0], "500 to 600": [7.5, 0.278, 4.2, 0.35, 5.0], "600 to 700": [6.9, 0.248, 2.8, 0.28, 4.5], "700 to 800": [6.3, 0.235, 1.9, 0.28, 5.9], "800 to 900": [5.8, 0.154, 0.9, 0.2, 9.4], "900 to 1000": [5.2, 0.143, 0.6, 0.14, 14.7], "1000 to 1100": [6.4, 0.187, 0.7, 0.15, 16.9], "1100 to 1200": [5.1, 0.21, 0.5, 0.14, 11.0], "1200 to 1300": [1.9, 0.125, 0.1, 0.06, 4.6], "1300 to 1400": [1.3, 0.152, 0.0, 0.05, 5.4], "1400 to 1500": [1.4, 0.134, 0.0, 0.04, 4.4], "1500 to 1600": [0.3, 0.085, 0.0, 0.03, 1.5], "1700 to 1800": [0.1, 0.091, 0.0, 0.02, 0.4], "1800 to 1900": [0.2, 0.037, 0.0, 0.02, 0.8], "1900 to 2000": [0.2, 0.029, 0.0, 0.02, 1.1], "2000 to 2100": [0.1, 0.031, 0.0, 0.02, 0.4]}}, "dielectric_response": {"method": "Perturbation theory in r²SCAN+rVV10 by our DFT code, on a shifted 2×2×2 mesh, with the ions' part from the harmonic modes at Γ. One soft mode can dominate that part in a cell, so these are medians over every cell.", "known_error": "These weren't themselves checked against measurements. In 356 oxide cells both constants were a median 2% above those of a method in VASP, whose static constant erred by about 25% against measured oxides. That one was 1.6 to 1.8 times too high for five of nine films with much La or Zr, and only 0.4 to 0.6 of the four highest measured constants, those of Nb₂O₅, SrTa₂O₆, LaLuO₃ and a bismuth borate.", "electronic_dielectric_constant": 2.63, "static_dielectric_constant": 5.61, "mean_born_charges_e": {"B": 2.02, "Mg": 2.07, "N": -1.97, "O": -1.72, "Si": 3.21}}, "notes_on_the_results": {"caution": ["In these cells, as last relaxed in r²SCAN+rVV10 by our DFT code, boron has only two neighbours within 2 Å at 9 of 50 sites. The learned potential's fast quench often leaves such atoms, which a real glass needn't have. In r²SCAN+rVV10, cells with them typically have a harmonic mode at 1,800 to 2,100 cm⁻¹, which cells without them lack."]}, "run_times": ["r²SCAN+rVV10 relaxation, perturbation theory with a field and Allen–Feldman sums in our DFT code, 6 runs (100 to 105 atoms): 369 to 454 s each on 16 vCPUs (AMD EPYC)."]}